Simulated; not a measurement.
{"series": "Mn in elemental metals, on the host's site", "what_changes": "the host", "about": "These values are gathered from the members' own records, and the series may have further members that aren't given here. A pair of members is compared in the methods that have both. The methods disagree on it if two put it in opposite orders, each by more than any stated margin, and it's otherwise too close to tell if one is within that margin. Signs are counted likewise. A percentage is null where the mean size is within the margin. Agreement between methods doesn't show that they're right.", "quantities": [{"quantity": "the solution energy from the guest's element, with the replaced atom going to its own pure element, in eV", "methods_and_checks": [{"for": ["Ti", "Zr", "Nb", "Hf", "Ta", "β-Ta", "β-W", "Re", "Os"], "about": "Calculated in the DFT code at 0 K, at r²SCAN's structures, which began from a learned potential's search. The other methods are single points. These solution energies haven't been checked against measurements."}, {"for": ["V", "fcc Co", "Pd"], "about": "The other methods are single points. These solution energies haven't been checked against measurements."}], "members": [{"member": "Ti", "r²SCAN": 0.03, "PBEsol": 0.48, "RPBE": 0.24, "optB86b-vdW": 0.38}, {"member": "V"}, {"member": "fcc Co"}, {"member": "Zr", "r²SCAN": 0.19, "PBEsol": 0.83, "RPBE": 0.46, "optB86b-vdW": 0.7}, {"member": "Nb", "r²SCAN": 0.13, "PBEsol": 0.34, "RPBE": 0.22, "optB86b-vdW": 0.29}, {"member": "Pd"}, {"member": "Hf", "r²SCAN": 0.24, "PBEsol": 0.86, "RPBE": 0.5, "optB86b-vdW": 0.73}, {"member": "Ta", "r²SCAN": 0.38, "PBEsol": 0.08, "RPBE": 0.04, "optB86b-vdW": 0.05}, {"member": "β-Ta", "r²SCAN": -0.03, "PBEsol": -0.07, "RPBE": -0.07, "optB86b-vdW": -0.08}, {"member": "β-W", "r²SCAN": 0.4, "PBEsol": 0.2, "RPBE": 0.24, "optB86b-vdW": 0.22}, {"member": "Re", "r²SCAN": 0.36, "PBEsol": 0.33, "RPBE": 0.29, "optB86b-vdW": 0.31}, {"member": "Os", "r²SCAN": 0.03, "PBEsol": -0.16, "RPBE": -0.11, "optB86b-vdW": -0.17}]}, {"quantity": "the migration barrier of the guest and a vacancy as a pair, along the easiest direction, in eV", "methods_and_checks": [{"for": ["V", "fcc Co", "Pd"], "about": "The other methods are single points. In metals, solutes' activation energies by vacancies were on average 6% off the measured ones, and their differences 74%. That misses our mark for the differences."}, {"for": ["Zr", "Hf", "β-W", "Re", "Os"], "about": "Calculated in the DFT code at 0 K, at r²SCAN's structures, which began from a learned potential's search. The other methods are single points. In metals, solutes' activation energies by vacancies were on average 6% off the measured ones, and their differences 74%. That misses our mark for the differences."}], "members": [{"member": "V"}, {"member": "fcc Co"}, {"member": "Zr", "r²SCAN": 0.98, "PBEsol": 0.9, "RPBE": 0.85, "optB86b-vdW": 0.87}, {"member": "Pd"}, {"member": "Hf", "r²SCAN": 1.01, "PBEsol": 0.88, "RPBE": 0.84, "optB86b-vdW": 0.86}, {"member": "β-W", "r²SCAN": 2.96, "PBEsol": 2.76, "RPBE": 2.73, "optB86b-vdW": 2.68}, {"member": "Re", "r²SCAN": 1.66, "PBEsol": 1.6, "RPBE": 1.52, "optB86b-vdW": 1.56}, {"member": "Os", "r²SCAN": 3.01, "PBEsol": 2.87, "RPBE": 2.71, "optB86b-vdW": 2.73}]}, {"quantity": "the activation energy with equilibrium vacancies, in eV", "methods_and_checks": [{"for": ["V", "fcc Co", "Pd"], "about": "The other methods are single points. In metals, solutes' activation energies by vacancies were on average 6% off the measured ones, and their differences 74%. That misses our mark for the differences."}, {"for": ["Zr", "Hf", "β-W", "Re", "Os"], "about": "Calculated in the DFT code at 0 K, at r²SCAN's structures, which began from a learned potential's search. The other methods are single points. In metals, solutes' activation energies by vacancies were on average 6% off the measured ones, and their differences 74%. That misses our mark for the differences."}], "members": [{"member": "V"}, {"member": "fcc Co"}, {"member": "Zr", "r²SCAN": 3.27, "PBEsol": 3.09, "RPBE": 2.91, "optB86b-vdW": 3.05}, {"member": "Pd"}, {"member": "Hf", "r²SCAN": 3.53, "PBEsol": 3.27, "RPBE": 3.11, "optB86b-vdW": 3.2}, {"member": "β-W", "r²SCAN": 6.69, "PBEsol": 6.51, "RPBE": 6.18, "optB86b-vdW": 6.29}, {"member": "Re", "r²SCAN": 4.79, "PBEsol": 5.03, "RPBE": 4.57, "optB86b-vdW": 4.84}, {"member": "Os", "r²SCAN": 6.15, "PBEsol": 6.52, "RPBE": 5.82, "optB86b-vdW": 6.17}]}, {"quantity": "the binding energy of the lowest pair of the guest and a vacancy, positive where they attract, in eV", "methods_and_checks": [{"for": ["V", "fcc Co", "Pd"], "about": "The other methods are single points. In metals, solutes' activation energies by vacancies were on average 6% off the measured ones, and their differences 74%. That misses our mark for the differences."}, {"for": ["Zr", "Hf", "β-W", "Re", "Os"], "about": "Calculated in the DFT code at 0 K, at r²SCAN's structures, which began from a learned potential's search. The other methods are single points. In metals, solutes' activation energies by vacancies were on average 6% off the measured ones, and their differences 74%. That misses our mark for the differences."}], "members": [{"member": "V"}, {"member": "fcc Co"}, {"member": "Zr", "r²SCAN": 0.01, "PBEsol": -0.01, "RPBE": -0.01, "optB86b-vdW": -0.01}, {"member": "Pd"}, {"member": "Hf", "r²SCAN": 0.0, "PBEsol": -0.03, "RPBE": -0.02, "optB86b-vdW": -0.03}, {"member": "β-W", "r²SCAN": 0.03, "PBEsol": -0.01, "RPBE": 0.02, "optB86b-vdW": 0.0}, {"member": "Re", "r²SCAN": 0.12, "PBEsol": 0.05, "RPBE": 0.08, "optB86b-vdW": 0.06}, {"member": "Os", "r²SCAN": 0.13, "PBEsol": -0.17, "RPBE": -0.03, "optB86b-vdW": -0.14}]}]}